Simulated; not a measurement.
{"material": "I4₁/amd Mo₂N(100) on P6₃/mmc Ti₂AlN(0001)", "family": "joints between two conductors", "design": {"substrate": "Ti2AlN", "film": "Mo2N", "fit": 1}, "method": "One abrupt interface between two stoichiometric slabs in vacuum, at 0 K, with the film strained to the substrate. Indices are on the axes of each space group's standard setting. Each crystal was relaxed beforehand in r²SCAN+rVV10 in VASP. The learned potential PET-MAD ranked its faces and endings, and with D3 chose the arrangement, and but for magnetic metals and some other magnets set the film's thinning and inner displacements and each slab's far face, which DFT holds as they are. r²SCAN+rVV10 in our DFT code (PAW, 480 eV, dipole correction) relaxed up to 6 Å on each side of the interface, and the same atoms of each slab alone, for up to three pairs of endings. The values are those of the pair with the highest work of separation less the cost of its two cuts, which is the potential's less what the bare slabs gain in DFT.", "check_against_measurements": {"summary": "The works were compared with published values for 30 pairs. The 6 pairs of solid elements, whose values rest on estimated surface energies, were 0.27 J/m² off (root mean square), but the 24 of a metal on a carbide, nitride or boride, mostly measured as liquid drops and then raised by 28% (the median by which the solid metals' calculated surface energies exceed their liquids' measured surface tensions), were 1.3 J/m² too high on average, and their differences hardly beat predicting none (1.15 against 1.26 J/m²). The work functions of 41 faces, nearly all of elements, were 0.31 eV off, and 0.11 eV too low on average. Works between other compounds, and the distance, are unchecked. About a fifth of the library was added after this comparison: most of its magnets, ordered alloys and semimetals, every crystal of over 24 atoms, and those with Pr, Nd or a noble gas.", "properties": {"work of separation": {"bar": "missed, with an error in a change of 1.18 J/m², against a bar of 0.45 and 1.44 for predicting no change", "least_change_taken_as_resolved": "1.45 J/m²"}, "contact potential": {"bar": "missed, with an error in a change of 0.41 eV, against a bar of 0.30 and 0.82 for predicting no change", "least_change_taken_as_resolved": "0.45 eV"}}}, "warnings": ["Nothing tests how far the two crystals would react in time, or whether this interface could be grown. Other faces, endings or oxygen contents can give very different values."], "caution": "Some of these results are doubtful; see the notes after them.", "substrate": {"formula": "Ti2AlN", "space_group": "P6_3/mmc", "lattice_lengths_A": [2.975, 2.975, 13.605], "face": "(0001)", "cells_in_the_ending": 1, "outer_planes_before_relaxing": "Ti, N at 1.2 Å, Ti at 2.3 Å", "on_the_relaxed_bare_face": "each element's outermost atom lies at a depth of 0.0 Å for Ti, 1.1 Å for N and 4.5 Å for Al", "bare_work_function_eV": 4.88}, "film": {"formula": "Mo2N", "space_group": "I4_1/amd", "lattice_lengths_A": [4.255, 4.255, 7.913], "face": "(100)", "cells_in_the_ending": 1, "outer_planes_before_relaxing": "Mo₄N₂, Mo₄N₂ at 2.1 Å", "on_the_relaxed_bare_face": "each element's outermost atom lies at a depth of 0.0 Å for N and 0.2 Å for Mo", "note": "The lattice lengths are the unstrained crystal's, and the bare levels the strained film's.", "bare_work_function_eV": 4.03}, "fit": "2 cells of Mo₂N(100) on 9 of Ti₂AlN(0001), with [011] along [11-20], in 69.0 Å² and 144 atoms; the film is strained by +4.9% and −2.3% in the plane and −0.1% along its normal", "values": {"work_of_separation_J_per_m2": 5.02, "shortest_distance_across_A": 1.95, "contact_potential_eV": -0.84}, "standard_errors": {}, "definitions": {"work_of_separation_J_per_m2": "The energy to part the interface into two relaxed slabs, with the film still strained.", "shortest_distance_across_A": "The shortest distance between an atom of the substrate and one of the film.", "contact_potential_eV": "The film's work function less the substrate's, on the bare faces that join."}, "search": ["the learned potential PET-MAD, with D3's dispersion, relaxed 32 placings of 2 pairs of endings, and has a work of separation of 5.44 J/m² for this one", "Ti₂AlN ends, before relaxing and in one cell of its face, in Ti, N at 1.2 Å, Ti at 2.3 Å", "Mo₂N ends, before relaxing and in one cell of its face, in Mo₄N₂, Mo₄N₂ at 2.1 Å"], "other_endings": [], "bonding": "shortest distance across 1.95 Å (N–Ti, the film's atom first); contacts within 1.17 times their covalent radii and 0.7 Å of both atoms' shortest: N–Ti 14.5 per nm² at 1.95–2.29 Å, Mo–Ti 15.9 per nm² at 2.61–3.45 Å", "structure": {"cell_A": [[8.925, 0.0, 0.0], [-4.463, 7.73, 0.0], [0.0, 0.0, 38.4]], "symbols": "Al Ti N Ti Al Ti N Ti Al Ti N Ti Al Ti N Ti Al Ti N Ti Al Ti N Ti Al Ti N Ti Al Ti N Ti Al Ti N Ti Al Ti N Ti Al Ti N Ti Al Ti N Ti Al Ti N Ti Al Ti N Ti Al Ti N Ti Al Ti N Ti Al Ti N Ti Al Ti N Ti Mo Mo Mo Mo N N Mo Mo Mo Mo N N Mo Mo Mo Mo N N Mo Mo Mo Mo N N Mo Mo Mo Mo N N Mo Mo Mo Mo N N Mo Mo Mo Mo N N Mo Mo Mo Mo N N Mo Mo Mo Mo N N Mo Mo Mo Mo N N Mo Mo Mo Mo N N Mo Mo Mo Mo N N", "substrate_atoms": 72, "positions_from_the_learned_potential_A": [[0.0, 1.71, 6.97], [1.49, 0.86, 9.2], [8.92, 0.0, 10.37], [-0.0, 1.72, 11.53], [1.49, 0.86, 13.74], [0.01, 1.72, 15.95], [4.43, 7.7, 17.1], [1.43, 0.77, 18.27], [-1.49, 4.29, 6.97], [-0.0, 3.43, 9.2], [7.44, 2.58, 10.37], [-1.49, 4.29, 11.53], [-0.0, 3.44, 13.74], [-1.46, 4.3, 15.91], [-1.43, 2.59, 17.07], [0.08, 3.47, 18.36], [-2.97, 6.87, 6.97], [-1.49, 6.01, 9.2], [5.95, 5.15, 10.37], [-2.98, 6.87, 11.53], [-1.49, 6.01, 13.74], [-3.0, 6.86, 15.95], [5.94, 5.17, 17.07], [-1.5, 5.96, 18.22], [2.98, 1.71, 6.97], [4.46, 0.86, 9.2], [2.97, 0.0, 10.37], [2.97, 1.72, 11.53], [4.46, 0.86, 13.74], [2.98, 1.7, 15.96], [-1.5, 7.71, 17.1], [4.43, 0.89, 18.31], [1.49, 4.29, 6.97], [2.97, 3.43, 9.2], [1.49, 2.58, 10.37], [1.49, 4.29, 11.53], [2.98, 3.44, 13.74], [1.49, 4.29, 15.97], [1.49, 2.55, 17.1], [2.96, 3.41, 18.28], [0.0, 6.87, 6.97], [1.49, 6.01, 9.2], [-0.0, 5.15, 10.37], [-0.0, 6.87, 11.53], [1.49, 6.01, 13.74], [0.01, 6.87, 15.97], [0.03, 5.16, 17.1], [1.5, 6.05, 18.36], [5.95, 1.71, 6.97], [7.44, 0.86, 9.2], [5.95, 0.0, 10.37], [5.95, 1.72, 11.53], [7.44, 0.86, 13.74], [5.95, 1.71, 15.93], [5.93, 0.03, 17.12], [7.39, 0.91, 18.3], [4.46, 4.29, 6.97], [5.95, 3.43, 9.2], [4.46, 2.58, 10.37], [4.46, 4.29, 11.53], [5.95, 3.44, 13.74], [4.45, 4.3, 15.95], [4.45, 2.58, 17.06], [6.01, 3.44, 18.13], [2.98, 6.87, 6.97], [4.46, 6.01, 9.2], [2.97, 5.15, 10.37], [2.97, 6.87, 11.53], [4.46, 6.01, 13.74], [2.96, 6.86, 15.99], [2.97, 5.14, 17.1], [4.41, 5.92, 18.43], [3.92, 2.78, 31.16], [1.16, 3.75, 31.16], [4.66, 5.78, 31.05], [-1.81, 4.61, 31.05], [5.2, 0.93, 31.43], [-0.12, 5.59, 31.43], [-2.54, 6.76, 29.04], [5.39, 3.62, 29.04], [2.35, 1.88, 29.2], [4.97, 0.77, 29.2], [-1.7, 4.69, 29.09], [6.78, 1.83, 29.08], [4.06, 2.84, 26.97], [1.03, 3.68, 26.97], [4.6, 5.79, 26.98], [-1.74, 4.59, 26.98], [5.05, 0.85, 27.04], [0.03, 5.67, 27.04], [-2.66, 6.75, 24.87], [5.48, 3.63, 24.89], [2.41, 1.86, 24.88], [4.91, 0.76, 24.88], [-1.72, 4.82, 24.86], [6.77, 1.69, 24.89], [4.11, 2.81, 22.76], [0.93, 3.71, 22.72], [4.59, 5.74, 22.71], [-1.82, 4.7, 22.79], [5.1, 0.69, 22.77], [-0.01, 5.74, 22.78], [-2.61, 6.59, 20.69], [5.33, 3.66, 20.62], [1.84, 1.89, 20.65], [5.61, 0.63, 20.78], [-1.51, 4.4, 19.56], [5.87, 1.96, 19.41], [1.69, 6.64, 31.16], [-1.07, 7.62, 31.16], [6.9, 1.92, 31.05], [0.42, 0.75, 31.05], [2.97, 4.79, 31.43], [2.11, 1.72, 31.43], [-0.31, 2.9, 29.04], [3.16, 7.48, 29.04], [0.11, 5.74, 29.2], [2.74, 4.63, 29.2], [0.53, 0.83, 29.09], [4.55, 5.69, 29.08], [1.83, 6.7, 26.97], [-1.2, 7.55, 26.97], [6.83, 1.92, 26.98], [0.49, 0.73, 26.98], [2.82, 4.72, 27.04], [2.26, 1.81, 27.04], [-0.42, 2.88, 24.95], [3.28, 7.5, 24.92], [0.16, 5.72, 24.9], [2.68, 4.65, 24.88], [0.53, 0.97, 24.89], [4.54, 5.57, 24.85], [1.89, 6.6, 22.82], [-1.26, 7.58, 22.7], [6.81, 1.9, 22.8], [0.53, 0.78, 22.8], [2.86, 4.57, 22.76], [2.28, 1.88, 22.71], [-0.76, 2.9, 20.85], [3.76, 7.64, 20.67], [-0.13, 5.62, 20.73], [2.53, 4.76, 20.62], [0.06, 1.61, 19.51], [4.44, 5.61, 20.52]], "relaxed_positions_A": [[0.0, 1.71, 6.97], [1.49, 0.86, 9.2], [8.92, 0.0, 10.37], [-0.0, 1.72, 11.53], [1.49, 0.86, 13.74], [0.01, 1.72, 15.96], [4.44, 7.71, 17.14], [1.42, 0.78, 18.31], [-1.49, 4.29, 6.97], [-0.0, 3.43, 9.2], [7.44, 2.58, 10.37], [-1.49, 4.29, 11.53], [0.0, 3.44, 13.74], [-1.45, 4.31, 15.94], [-1.44, 2.59, 17.1], [0.05, 3.46, 18.4], [-2.97, 6.87, 6.97], [-1.49, 6.01, 9.2], [5.95, 5.15, 10.37], [-2.98, 6.87, 11.53], [-1.49, 6.01, 13.74], [-3.0, 6.87, 15.97], [5.94, 5.18, 17.1], [-1.5, 5.97, 18.26], [2.98, 1.71, 6.97], [4.46, 0.86, 9.2], [2.97, 0.0, 10.37], [2.97, 1.72, 11.53], [4.46, 0.86, 13.74], [2.98, 1.7, 15.98], [-1.51, 7.71, 17.14], [4.42, 0.88, 18.33], [1.49, 4.29, 6.97], [2.97, 3.43, 9.2], [1.49, 2.58, 10.37], [1.49, 4.29, 11.53], [2.98, 3.44, 13.74], [1.49, 4.29, 16.0], [1.49, 2.55, 17.14], [2.97, 3.41, 18.31], [0.0, 6.87, 6.97], [1.49, 6.01, 9.2], [-0.0, 5.15, 10.37], [-0.0, 6.87, 11.53], [1.49, 6.01, 13.74], [0.0, 6.88, 16.0], [0.03, 5.16, 17.13], [1.51, 6.04, 18.38], [5.95, 1.71, 6.97], [7.44, 0.86, 9.2], [5.95, 0.0, 10.37], [5.95, 1.72, 11.53], [7.44, 0.86, 13.74], [5.95, 1.7, 15.94], [5.93, 0.03, 17.17], [7.41, 0.93, 18.34], [4.46, 4.29, 6.97], [5.95, 3.43, 9.2], [4.46, 2.58, 10.37], [4.46, 4.29, 11.53], [5.95, 3.44, 13.74], [4.45, 4.31, 15.97], [4.46, 2.58, 17.09], [5.99, 3.43, 18.16], [2.98, 6.87, 6.97], [4.46, 6.01, 9.2], [2.97, 5.15, 10.37], [2.97, 6.87, 11.53], [4.46, 6.01, 13.74], [2.97, 6.87, 16.03], [2.98, 5.14, 17.14], [4.42, 5.92, 18.48], [3.93, 2.79, 31.22], [1.18, 3.77, 31.22], [4.68, 5.8, 31.11], [-1.8, 4.62, 31.12], [5.22, 0.94, 31.49], [-0.1, 5.6, 31.49], [-2.52, 6.78, 29.1], [5.41, 3.63, 29.11], [2.36, 1.89, 29.27], [4.99, 0.78, 29.27], [-1.68, 4.71, 29.15], [6.79, 1.84, 29.15], [4.08, 2.85, 27.03], [1.05, 3.7, 27.04], [4.61, 5.8, 27.04], [-1.72, 4.61, 27.04], [5.07, 0.87, 27.11], [0.05, 5.69, 27.11], [-2.61, 6.71, 24.91], [5.49, 3.64, 24.96], [2.43, 1.86, 24.94], [5.01, 0.7, 24.94], [-1.66, 4.75, 24.92], [6.69, 1.9, 24.94], [4.07, 2.91, 22.82], [0.96, 3.69, 22.79], [4.57, 5.81, 22.76], [-1.79, 4.76, 22.85], [5.09, 0.73, 22.82], [0.07, 5.66, 22.82], [-2.57, 6.54, 20.73], [5.42, 3.75, 20.68], [1.91, 1.91, 20.7], [5.55, 0.68, 20.84], [-1.57, 4.45, 19.67], [5.82, 1.98, 19.45], [1.7, 6.66, 31.22], [-1.05, 7.63, 31.22], [6.91, 1.93, 31.11], [0.43, 0.76, 31.12], [2.99, 4.81, 31.49], [2.13, 1.74, 31.49], [-0.29, 2.91, 29.1], [3.18, 7.5, 29.11], [0.13, 5.76, 29.27], [2.76, 4.65, 29.27], [0.55, 0.84, 29.15], [4.56, 5.7, 29.15], [1.84, 6.72, 27.03], [-1.18, 7.56, 27.04], [6.85, 1.94, 27.04], [0.51, 0.74, 27.04], [2.84, 4.73, 27.11], [2.28, 1.82, 27.11], [-0.35, 2.82, 24.99], [3.31, 7.5, 24.97], [0.17, 5.69, 24.98], [2.75, 4.6, 24.95], [0.62, 0.9, 24.94], [4.47, 5.75, 24.9], [1.88, 6.7, 22.9], [-1.25, 7.58, 22.71], [6.81, 1.94, 22.86], [0.52, 0.83, 22.86], [2.84, 4.65, 22.79], [2.34, 1.81, 22.72], [-0.75, 2.92, 20.9], [3.66, 7.6, 20.74], [-0.04, 5.61, 20.78], [2.56, 4.71, 20.65], [0.07, 1.61, 19.58], [4.45, 5.66, 20.58]], "largest_force_eV_per_A": 0.073}, "notes_on_the_results": {"warnings": ["The joined cell has rearranged, moving an atom of N in Mo₂N by 1.6 Å, and another search could end elsewhere.", "The crystals have begun to react or mix, and the values include that. These atoms have lost at least half of their shortest bonds to their own crystal, and are bonded to the other: 1 N of Mo₂N (from Mo to Ti)."]}, "run_times": ["structure search with the learned potential PET-MAD and D3 (144 atoms): 274 s on 16 vCPUs (AMD EPYC).", "r²SCAN+rVV10 relaxation of a slab in our DFT code, 3 runs (72 to 144 atoms): 44 to 774 s each on 16 vCPUs (AMD EPYC).", "r²SCAN+rVV10 single point of a slab in our DFT code, 3 runs (72 to 144 atoms): 50 to 260 s each on 16 vCPUs (AMD EPYC)."]}